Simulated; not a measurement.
{"formula": "La2SiO4Se", "space_group": "Pbcm", "property": "infrared spectrum", "method": {"name": "r²SCAN, from the harmonic vibrations at Γ and the Born charges", "program": "dft", "known_error": "In our tests of r²SCAN on 200 measured infrared and Raman lines of 41 crystals, half of the frequencies were within 1.6% and nine in ten within 7%, soft ones worst, but no intensity was compared with a measurement."}, "notes": ["By symmetry, the optical modes are 12Ag + 14B1g + 12B2g + 10B3g, seen in Raman spectra alone; 11B1u + 13B2u + 11B3u, seen in infrared spectra alone; and 10Au, seen in neither.", "Only a few kinds of bond are examined in naming a mode's motion, so it may also stretch others.", "The lines are at their harmonic, transverse frequencies. Stability away from Γ wasn't calculated. Intensities are areas, averaged over directions and for a mole of the formula as it's written. A relative one has the largest as 100, and is null where symmetry forbids the line. Brackets give the direction of the field that is absorbed. Only the main shares of the kinetic energy are given.", "The remaining notes are on the crystal's structure and ground state.", "The gap in r²SCAN is typically 20 to 30% too narrow, by our tests."], "structure": {"cell": {"a": 6.303, "b": 7.346, "c": 11.221}, "sites": [["La", "4c", 0.1067, 0.25, 0], ["La", "4d", 0.3754, 0.5381, 0.25], ["Si", "4c", 0.6114, 0.25, 0], ["O", "8e", 0.2341, 0.5789, 0.0325], ["O", "8e", 0.4529, 0.2313, 0.6154], ["Se", "4d", 0.0803, 0.8989, 0.25]], "relaxed_in": "r²SCAN", "starting_structure": "a calculated one from the Materials Project"}, "values": {"infrared_active_lines": 35, "strongest_line_cm-1": 915, "its_intensity_km_per_mol": 1043, "total_intensity_km_per_mol": 6408, "highest_polar_longitudinal_frequency_cm-1": 966, "lines": [{"frequency_cm-1": 37, "symmetry": "B1u (∥ c)", "relative_intensity": 5, "raman_active": false, "kinetic_energy": "La 83%"}, {"frequency_cm-1": 46, "symmetry": "B2u (∥ b)", "relative_intensity": 8, "raman_active": false, "kinetic_energy": "Se 57%, La 42%"}, {"frequency_cm-1": 57, "symmetry": "B2g", "relative_intensity": null, "raman_active": true, "kinetic_energy": "La 68%, Se 28%"}, {"frequency_cm-1": 58, "symmetry": "Ag", "relative_intensity": null, "raman_active": true, "kinetic_energy": "Se 92%"}, {"frequency_cm-1": 61, "symmetry": "B1g", "relative_intensity": null, "raman_active": true, "kinetic_energy": "La 89%"}, {"frequency_cm-1": 75, "symmetry": "B1g", "relative_intensity": null, "raman_active": true, "kinetic_energy": "La 88%"}, {"frequency_cm-1": 87, "symmetry": "Au", "relative_intensity": null, "raman_active": false, "kinetic_energy": "La 70%, O 19%"}, {"frequency_cm-1": 89, "symmetry": "Ag", "relative_intensity": null, "raman_active": true, "kinetic_energy": "La 91%"}, {"frequency_cm-1": 96, "symmetry": "B2u (∥ b)", "relative_intensity": 0, "raman_active": false, "kinetic_energy": "La 62%, Se 34%"}, {"frequency_cm-1": 96, "symmetry": "B2u (∥ b)", "relative_intensity": 0, "raman_active": false, "kinetic_energy": "La 96%"}, {"frequency_cm-1": 101, "symmetry": "B3u (∥ a)", "relative_intensity": 9, "raman_active": false, "kinetic_energy": "La 56%, Se 41%"}, {"frequency_cm-1": 102, "symmetry": "B3g", "relative_intensity": null, "raman_active": true, "kinetic_energy": "La 62%, Se 20%"}, {"frequency_cm-1": 104, "symmetry": "B1g", "relative_intensity": null, "raman_active": true, "kinetic_energy": "Se 84%"}, {"frequency_cm-1": 106, "symmetry": "B2g", "relative_intensity": null, "raman_active": true, "kinetic_energy": "La 89%"}, {"frequency_cm-1": 111, "symmetry": "Ag", "relative_intensity": null, "raman_active": true, "kinetic_energy": "La 78%, Se 20%"}, {"frequency_cm-1": 112, "symmetry": "B1u (∥ c)", "relative_intensity": 20, "raman_active": false, "kinetic_energy": "La 55%, Se 39%"}, {"frequency_cm-1": 117, "symmetry": "B2g", "relative_intensity": null, "raman_active": true, "kinetic_energy": "Se 60%, La 34%"}, {"frequency_cm-1": 119, "symmetry": "Au", "relative_intensity": null, "raman_active": false, "kinetic_energy": "Se 98%"}, {"frequency_cm-1": 119, "symmetry": "B3u (∥ a)", "relative_intensity": 0, "raman_active": false, "kinetic_energy": "Se 53%, La 39%"}, {"frequency_cm-1": 124, "symmetry": "Ag", "relative_intensity": null, "raman_active": true, "kinetic_energy": "La 73%"}, {"frequency_cm-1": 127, "symmetry": "B1g", "relative_intensity": null, "raman_active": true, "kinetic_energy": "Se 45%, La 45%"}, {"frequency_cm-1": 130, "symmetry": "B2u (∥ b)", "relative_intensity": 2, "raman_active": false, "kinetic_energy": "La 82%"}, {"frequency_cm-1": 131, "symmetry": "B1u (∥ c)", "relative_intensity": 3, "raman_active": false, "kinetic_energy": "La 64%, Se 26%"}, {"frequency_cm-1": 131, "symmetry": "B3g", "relative_intensity": null, "raman_active": true, "kinetic_energy": "Se 62%, La 34%"}, {"frequency_cm-1": 137, "symmetry": "B2u (∥ b)", "relative_intensity": 5, "raman_active": false, "kinetic_energy": "Se 74%, La 25%"}, {"frequency_cm-1": 139, "symmetry": "Ag", "relative_intensity": null, "raman_active": true, "kinetic_energy": "Se 71%, La 26%"}, {"frequency_cm-1": 140, "symmetry": "Au", "relative_intensity": null, "raman_active": false, "kinetic_energy": "La 97%"}, {"frequency_cm-1": 150, "symmetry": "B2g", "relative_intensity": null, "raman_active": true, "kinetic_energy": "La 90%"}, {"frequency_cm-1": 151, "symmetry": "B3u (∥ a)", "relative_intensity": 13, "raman_active": false, "kinetic_energy": "Se 81%, La 16%"}, {"frequency_cm-1": 153, "symmetry": "B1g", "relative_intensity": null, "raman_active": true, "kinetic_energy": "La 55%, Se 43%"}, {"frequency_cm-1": 168, "symmetry": "B1g", "relative_intensity": null, "raman_active": true, "kinetic_energy": "La 92%"}, {"frequency_cm-1": 178, "symmetry": "B1u (∥ c)", "relative_intensity": 3, "raman_active": false, "kinetic_energy": "O 55%, Si 33%", "motion": "shifts SiO₄ groups"}, {"frequency_cm-1": 180, "symmetry": "B3u (∥ a)", "relative_intensity": 0, "raman_active": false, "kinetic_energy": "La 95%"}, {"frequency_cm-1": 187, "symmetry": "B3g", "relative_intensity": null, "raman_active": true, "kinetic_energy": "La 80%, Se 16%"}, {"frequency_cm-1": 194, "symmetry": "B2u (∥ b)", "relative_intensity": 46, "raman_active": false, "kinetic_energy": "O 48%, Si 29%, La 21%", "motion": "shifts SiO₄ groups"}, {"frequency_cm-1": 198, "symmetry": "B2g", "relative_intensity": null, "raman_active": true, "kinetic_energy": "O 56%, Si 36%", "motion": "shifts SiO₄ groups"}, {"frequency_cm-1": 206, "symmetry": "B1g", "relative_intensity": null, "raman_active": true, "kinetic_energy": "O 57%, Si 36%", "motion": "shifts SiO₄ groups"}, {"frequency_cm-1": 216, "symmetry": "B2g", "relative_intensity": null, "raman_active": true, "kinetic_energy": "O 87%", "motion": "turns SiO₄ groups"}, {"frequency_cm-1": 233, "symmetry": "B1g", "relative_intensity": null, "raman_active": true, "kinetic_energy": "O 92%", "motion": "turns SiO₄ groups"}, {"frequency_cm-1": 237, "symmetry": "B3g", "relative_intensity": null, "raman_active": true, "kinetic_energy": "O 72%, La 17%", "motion": "stretches La–O"}, {"frequency_cm-1": 242, "symmetry": "Ag", "relative_intensity": null, "raman_active": true, "kinetic_energy": "O 70%, La 18%", "motion": "stretches La–O"}, {"frequency_cm-1": 243, "symmetry": "B1u (∥ c)", "relative_intensity": 45, "raman_active": false, "kinetic_energy": "O 59%, La 22%, Si 16%", "motion": "shifts SiO₄ groups"}, {"frequency_cm-1": 246, "symmetry": "B3u (∥ a)", "relative_intensity": 7, "raman_active": false, "kinetic_energy": "O 97%", "motion": "turns SiO₄ groups"}, {"frequency_cm-1": 248, "symmetry": "Au", "relative_intensity": null, "raman_active": false, "kinetic_energy": "O 94%", "motion": "turns SiO₄ groups"}, {"frequency_cm-1": 257, "symmetry": "B1u (∥ c)", "relative_intensity": 0, "raman_active": false, "kinetic_energy": "O 96%", "motion": "turns SiO₄ groups"}, {"frequency_cm-1": 258, "symmetry": "Au", "relative_intensity": null, "raman_active": false, "kinetic_energy": "O 61%, La 28%", "motion": "shifts SiO₄ groups"}, {"frequency_cm-1": 258, "symmetry": "B2u (∥ b)", "relative_intensity": 3, "raman_active": false, "kinetic_energy": "O 82%", "motion": "turns SiO₄ groups"}, {"frequency_cm-1": 263, "symmetry": "B3u (∥ a)", "relative_intensity": 62, "raman_active": false, "kinetic_energy": "O 58%, La 28%", "motion": "shifts SiO₄ groups"}, {"frequency_cm-1": 267, "symmetry": "B2g", "relative_intensity": null, "raman_active": true, "kinetic_energy": "O 91%", "motion": "turns SiO₄ groups"}, {"frequency_cm-1": 274, "symmetry": "B1g", "relative_intensity": null, "raman_active": true, "kinetic_energy": "O 84%", "motion": "turns SiO₄ groups"}, {"frequency_cm-1": 288, "symmetry": "B2g", "relative_intensity": null, "raman_active": true, "kinetic_energy": "O 77%, Si 19%", "motion": "stretches La–O"}, {"frequency_cm-1": 290, "symmetry": "Ag", "relative_intensity": null, "raman_active": true, "kinetic_energy": "O 86%", "motion": "turns SiO₄ groups"}, {"frequency_cm-1": 290, "symmetry": "B3g", "relative_intensity": null, "raman_active": true, "kinetic_energy": "O 85%", "motion": "stretches La–O"}, {"frequency_cm-1": 291, "symmetry": "B2u (∥ b)", "relative_intensity": 4, "raman_active": false, "kinetic_energy": "O 71%, Si 26%", "motion": "stretches La–O"}, {"frequency_cm-1": 308, "symmetry": "B1g", "relative_intensity": null, "raman_active": true, "kinetic_energy": "O 75%, Si 20%", "motion": "stretches La–O"}, {"frequency_cm-1": 335, "symmetry": "B1u (∥ c)", "relative_intensity": 1, "raman_active": false, "kinetic_energy": "O 98%", "motion": "turns SiO₄ groups"}, {"frequency_cm-1": 340, "symmetry": "B2u (∥ b)", "relative_intensity": 0, "raman_active": false, "kinetic_energy": "O 97%", "motion": "turns SiO₄ groups"}, {"frequency_cm-1": 349, "symmetry": "Ag", "relative_intensity": null, "raman_active": true, "kinetic_energy": "O 97%", "motion": "bends SiO₄ groups"}, {"frequency_cm-1": 351, "symmetry": "B3g", "relative_intensity": null, "raman_active": true, "kinetic_energy": "O 97%", "motion": "bends SiO₄ groups"}, {"frequency_cm-1": 360, "symmetry": "Au", "relative_intensity": null, "raman_active": false, "kinetic_energy": "O 99%", "motion": "bends SiO₄ groups"}, {"frequency_cm-1": 382, "symmetry": "B3u (∥ a)", "relative_intensity": 0, "raman_active": false, "kinetic_energy": "O 98%", "motion": "bends SiO₄ groups"}, {"frequency_cm-1": 425, "symmetry": "B1u (∥ c)", "relative_intensity": 15, "raman_active": false, "kinetic_energy": "O 77%, Si 22%", "motion": "bends SiO₄ groups"}, {"frequency_cm-1": 440, "symmetry": "B2u (∥ b)", "relative_intensity": 21, "raman_active": false, "kinetic_energy": "O 78%, Si 21%", "motion": "bends SiO₄ groups"}, {"frequency_cm-1": 445, "symmetry": "B3g", "relative_intensity": null, "raman_active": true, "kinetic_energy": "O 98%", "motion": "bends SiO₄ groups"}, {"frequency_cm-1": 455, "symmetry": "B2g", "relative_intensity": null, "raman_active": true, "kinetic_energy": "O 79%, Si 20%", "motion": "bends SiO₄ groups"}, {"frequency_cm-1": 461, "symmetry": "B1g", "relative_intensity": null, "raman_active": true, "kinetic_energy": "O 79%, Si 19%", "motion": "bends SiO₄ groups"}, {"frequency_cm-1": 465, "symmetry": "Ag", "relative_intensity": null, "raman_active": true, "kinetic_energy": "O 100%", "motion": "bends SiO₄ groups"}, {"frequency_cm-1": 486, "symmetry": "Au", "relative_intensity": null, "raman_active": false, "kinetic_energy": "O 98%", "motion": "bends SiO₄ groups"}, {"frequency_cm-1": 510, "symmetry": "Au", "relative_intensity": null, "raman_active": false, "kinetic_energy": "O 73%, Si 25%", "motion": "bends SiO₄ groups"}, {"frequency_cm-1": 511, "symmetry": "B3u (∥ a)", "relative_intensity": 9, "raman_active": false, "kinetic_energy": "O 97%", "motion": "bends SiO₄ groups"}, {"frequency_cm-1": 517, "symmetry": "B1u (∥ c)", "relative_intensity": 25, "raman_active": false, "kinetic_energy": "O 73%, Si 26%", "motion": "bends SiO₄ groups"}, {"frequency_cm-1": 518, "symmetry": "B3u (∥ a)", "relative_intensity": 23, "raman_active": false, "kinetic_energy": "O 73%, Si 26%", "motion": "bends SiO₄ groups"}, {"frequency_cm-1": 539, "symmetry": "B3g", "relative_intensity": null, "raman_active": true, "kinetic_energy": "O 76%, Si 22%", "motion": "bends SiO₄ groups"}, {"frequency_cm-1": 539, "symmetry": "Ag", "relative_intensity": null, "raman_active": true, "kinetic_energy": "O 76%, Si 23%", "motion": "bends SiO₄ groups"}, {"frequency_cm-1": 541, "symmetry": "B2u (∥ b)", "relative_intensity": 6, "raman_active": false, "kinetic_energy": "O 85%", "motion": "bends SiO₄ groups"}, {"frequency_cm-1": 542, "symmetry": "B2g", "relative_intensity": null, "raman_active": true, "kinetic_energy": "O 82%, Si 17%", "motion": "bends SiO₄ groups"}, {"frequency_cm-1": 569, "symmetry": "B1g", "relative_intensity": null, "raman_active": true, "kinetic_energy": "O 85%", "motion": "bends SiO₄ groups"}, {"frequency_cm-1": 819, "symmetry": "Au", "relative_intensity": null, "raman_active": false, "kinetic_energy": "O 98%", "motion": "stretches Si–O symmetrically"}, {"frequency_cm-1": 821, "symmetry": "B1u (∥ c)", "relative_intensity": 41, "raman_active": false, "kinetic_energy": "O 59%, Si 41%", "motion": "stretches Si–O antisymmetrically"}, {"frequency_cm-1": 826, "symmetry": "B3g", "relative_intensity": null, "raman_active": true, "kinetic_energy": "O 98%", "motion": "stretches Si–O symmetrically"}, {"frequency_cm-1": 827, "symmetry": "B3u (∥ a)", "relative_intensity": 3, "raman_active": false, "kinetic_energy": "O 99%", "motion": "stretches Si–O symmetrically"}, {"frequency_cm-1": 828, "symmetry": "Ag", "relative_intensity": null, "raman_active": true, "kinetic_energy": "O 99%", "motion": "stretches Si–O symmetrically"}, {"frequency_cm-1": 834, "symmetry": "B2g", "relative_intensity": null, "raman_active": true, "kinetic_energy": "O 59%, Si 41%", "motion": "stretches Si–O antisymmetrically"}, {"frequency_cm-1": 844, "symmetry": "B2u (∥ b)", "relative_intensity": 69, "raman_active": false, "kinetic_energy": "O 60%, Si 39%", "motion": "stretches Si–O antisymmetrically"}, {"frequency_cm-1": 852, "symmetry": "B1g", "relative_intensity": null, "raman_active": true, "kinetic_energy": "O 59%, Si 40%", "motion": "stretches Si–O antisymmetrically"}, {"frequency_cm-1": 899, "symmetry": "B3g", "relative_intensity": null, "raman_active": true, "kinetic_energy": "O 56%, Si 44%", "motion": "stretches Si–O antisymmetrically"}, {"frequency_cm-1": 903, "symmetry": "B1u (∥ c)", "relative_intensity": 50, "raman_active": false, "kinetic_energy": "O 54%, Si 46%", "motion": "stretches Si–O antisymmetrically"}, {"frequency_cm-1": 906, "symmetry": "B2g", "relative_intensity": null, "raman_active": true, "kinetic_energy": "O 52%, Si 48%", "motion": "stretches Si–O antisymmetrically"}, {"frequency_cm-1": 908, "symmetry": "Au", "relative_intensity": null, "raman_active": false, "kinetic_energy": "O 53%, Si 46%", "motion": "stretches Si–O antisymmetrically"}, {"frequency_cm-1": 909, "symmetry": "B1g", "relative_intensity": null, "raman_active": true, "kinetic_energy": "O 52%, Si 48%", "motion": "stretches Si–O antisymmetrically"}, {"frequency_cm-1": 911, "symmetry": "Ag", "relative_intensity": null, "raman_active": true, "kinetic_energy": "O 55%, Si 45%", "motion": "stretches Si–O antisymmetrically"}, {"frequency_cm-1": 915, "symmetry": "B3u (∥ a)", "relative_intensity": 100, "raman_active": false, "kinetic_energy": "O 54%, Si 46%", "motion": "stretches Si–O antisymmetrically"}, {"frequency_cm-1": 948, "symmetry": "B2u (∥ b)", "relative_intensity": 14, "raman_active": false, "kinetic_energy": "O 53%, Si 47%", "motion": "stretches Si–O antisymmetrically"}]}, "ground_state": {"method": "r²SCAN", "program": "dft", "energy_above_hull_meV_per_atom": 0, "magnetic_order": "none"}, "notes_on_the_results": {"notes": ["The Born charges, as means over directions and each element's atoms, are 4.25 for La, 3.34 for Si, −2.38 for O and −2.35 for Se. A line's dipole needn't follow from the mean Born charges, since their principal values run from −2.86 to −1.80 for O."]}, "run_times": {"this_property": ["r²SCAN DFPT Γ-point phonons, permittivity and Born charges with their ground state (32 atoms, 36 k-points, further k-points of its own for the field's response): 3.6 min on 16 vCPUs (AMD EPYC)."]}}